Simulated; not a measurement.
{"material": "YIn3", "structure_type": "space group Pm-3m", "space_group": "Pm-3m (221)", "method": "Plane-wave PAW DFT, on a perfect, fully ordered crystal. r²SCAN, PBEsol and RPBE each relaxed it at 0 K within its space group, and searched its primitive cell for a lower electronic or magnetic state. Each keeps its own lattice. The main method is r²SCAN, whose lattice and moments any further method takes, with no such search. Spin–orbit coupling is left out unless it's named. The linearised Boltzmann equation was solved with harmonic phonons and their couplings from density-functional perturbation theory. It leaves out thermal expansion, anharmonicity, defects, and scattering by other electrons or by spins. A mean resistivity is that of the mean conductivity. A mean free path is the Fermi surface's ρλ over the resistivity, unless it's weighted by the current.", "lab_check": "This method missed its lab check. At room temperature the main method differed from the measured phonon-limited resistivities of 10 compounds by a factor of 1.6 on average (7 too low). Studies of one compound can differ by 70%. It differed from 16 less certain values, most of which include defects' resistance, by a factor of 1.9 on average (15 too low).", "conventional_cell_by_method": {"r²SCAN": {"a_A": 4.6156}, "PBEsol": {"a_A": 4.565}, "RPBE": {"a_A": 4.7098}}, "primitive_cell_in_r²SCAN": {"vectors_A": [[4.6156, 0.0, 0.0], [0.0, 4.6156, 0.0], [0.0, 0.0, 4.6156]], "fractional_sites": [["Y", 0.0, 0.0, 0.0], ["In", 0.0, 0.5, 0.5], ["In", 0.5, 0.0, 0.5], ["In", 0.5, 0.5, 0.0]]}, "by_method": {"r²SCAN": {"resistivity_uohm_cm": {"295 K": 13.3, "373 K": 16.7, "673 K": 29.4}, "at_295_K": {"mean_free_path_nm": 8.42, "current_weighted_mean_free_path_nm": 9.4}, "on_the_0_K_Fermi_surface": {"electron_phonon_coupling": 0.531, "transport_coupling": 0.53, "log_mean_phonon_meV": 11.2, "squared_plasma_energy_eV2": 43.0}}, "PBEsol": {"resistivity_uohm_cm": {"295 K": 12.6, "373 K": 15.8, "673 K": 27.9}, "at_295_K": {"mean_free_path_nm": 8.77, "current_weighted_mean_free_path_nm": 9.76}, "on_the_0_K_Fermi_surface": {"electron_phonon_coupling": 0.481, "transport_coupling": 0.479, "log_mean_phonon_meV": 11.5, "squared_plasma_energy_eV2": 41.5}}, "RPBE": {"resistivity_uohm_cm": {"295 K": 15.2, "373 K": 19.1, "673 K": 33.5}, "at_295_K": {"mean_free_path_nm": 7.63, "current_weighted_mean_free_path_nm": 8.54}, "on_the_0_K_Fermi_surface": {"electron_phonon_coupling": 0.527, "transport_coupling": 0.524, "log_mean_phonon_meV": 10.3, "squared_plasma_energy_eV2": 38.5}}, "r²SCAN with spin–orbit coupling": {"resistivity_uohm_cm": {"295 K": 14.2, "373 K": 17.7, "673 K": 31.1}, "at_295_K": {"mean_free_path_nm": 8.02, "current_weighted_mean_free_path_nm": 9.03}, "on_the_0_K_Fermi_surface": {"electron_phonon_coupling": 0.544, "transport_coupling": 0.547, "log_mean_phonon_meV": 11.1, "squared_plasma_energy_eV2": 41.8}}}, "mean_resistivity_at_295_K": {"range_across_methods_as_percent_of_their_mean": 19.0, "over_copper's_in_the_same_functional": {"r²SCAN": 8.05, "PBEsol": 7.76, "RPBE": 8.17, "r²SCAN with spin–orbit coupling": 8.54}}, "convergence_in_r²SCAN_at_295_K": {"meshes": {"electrons": [12, 12, 12], "phonons": [3, 3, 3], "scattering": [12, 12, 12]}, "compared_with": "only a scattering mesh of half the divisions", "largest_change_of_the_resistivity_along_an_axis_percent": 0.9}, "run_times": ["r²SCAN relaxation of the crystal, with a search for lower electronic states, in the DFT code (4 atoms): 54 s on 32 vCPUs (Intel Xeon).", "PBEsol relaxation of the crystal, with a search for lower electronic states, in the DFT code (4 atoms): 12 s on 32 vCPUs (AMD EPYC).", "RPBE relaxation of the crystal, with a search for lower electronic states, in the DFT code (4 atoms): 12 s on 32 vCPUs (AMD EPYC).", "r²SCAN phonons and phonon-limited resistivity, in the DFT code (4 atoms): 29 s on one H100.", "PBEsol phonons and phonon-limited resistivity, in the DFT code (4 atoms): 29 s on one H100.", "RPBE phonons and phonon-limited resistivity, in the DFT code (4 atoms): 35 s on one H100.", "r²SCAN with spin–orbit coupling phonons and phonon-limited resistivity, in the DFT code (4 atoms): 562 s on 32 vCPUs (AMD EPYC).", "r²SCAN phonons and phonon-limited resistivity, in the DFT code (4 atoms): 172 s on 32 vCPUs (AMD EPYC).", "PBEsol phonons and phonon-limited resistivity, in the DFT code (4 atoms): 97 s on 32 vCPUs (AMD EPYC).", "RPBE phonons and phonon-limited resistivity, in the DFT code (4 atoms): 320 s on 32 vCPUs (AMD EPYC 9755).", "r²SCAN with spin–orbit coupling phonons and phonon-limited resistivity, in the DFT code (4 atoms): 69 s on one H100."]}